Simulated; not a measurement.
{"formula": "As2Te3", "space_group": "C2/m", "property": "a dopant's or impurity's charge states, levels and formation energy", "of": {"defect": "Se on Te's site", "site": ["Te", "4i", 0.1283, 0, 0.9679]}, "series": ["Guests on Te's site in As2Te3 (C2/m)", "Se on Te's site in different crystals"], "results": {"r²SCAN+rVV10": {"method": {"name": "r²SCAN+rVV10 supercell at one k-point, searched from several starting structures in PBEsol, corrected for its size, and set against HSE06's band edges, with the energies of the states that are stable or nearly so from a larger supercell of 100 atoms at four k-points", "program": "VASP 6.6.1 for the supercells and the alignment of the band edges, and our DFT code for the host's permittivities, gap in HSE06 and competing phases, with our own scripts for the search, the relaxations and the size correction", "known_error": "As it's run here, against 16 measured levels of s and p elements on a site (12 in Si or Ge), this method was 0.09 eV off on average, or 7% of the gap (34% at worst), where guessing mid-gap is 31% off. That passed our mark. It gave no value for 2 more. For impurities of all sorts it missed our pass mark in Ge, since it lacked over a fifth of the levels and it often mistook the change from one guest to another: 29 levels were 24% of the gap off on average, and mostly too high. The tests of the method as it's run here weren't blind: the calculation, and our rules for which values count, were refined after results on those cases had been seen, though nothing was fitted to them. Formation energies were checked only for 8 interstitial 3d metals in Si, and were 0.43 eV (16%) from measured ones on average, and mostly too low.", "formation_energies": "They are VASP's, all raised by 0.01 eV, which is our DFT code's difference from it on single points at a charge of 0, each with its own elements. That is because VASP's PAW files here are lighter."}, "values": {"host_band_gap_in_HSE06_eV": 0.76, "stable_charges": [0], "further_charges_may_be_stable": true, "transition_levels": [], "formation_energy_with_fermi_level_at_valence_band_top_eV": {"+2": 0.5, "0": 0.09}, "formation_energy_with_fermi_level_in_mid_gap_eV": null, "growth_for_these_energies": {"favours_the_defect": "most", "chemical_potentials_from_elements_at_0_K_eV": {"Se": -0.23, "Te": -0.01}, "in_equilibrium_with": ["solid As₂Se₃ from the Materials Project"]}}, "bader_charges": {"method": "Bader's partition of r²SCAN+rVV10's density in our DFT code, on VASP's structures and spins, in units of e. They are usually much smaller than formal charges.", "by_the_cell's_charge": {"0": {"guest": -0.44, "atom_that_it_replaces": -0.14, "nearest_neighbours": [{"element": "As", "count": 3, "mean_charge": 0.31, "in_the_perfect_crystal": 0.23}]}}}, "second_code": {"method": "Our DFT code repeated the stable states in r²SCAN+rVV10 as single points on VASP's structures and spins, with its own PAW files and its own energies of the elements. It then searched each for a lower electronic state, with the spin free and the atoms held. The structures, the band edges, any change in a larger supercell and any hydrogen-like estimate are taken from the first calculation, so those aren't checked.", "search_by_charge": {"0": "It found no state more than 0.05 eV lower."}}}, "HSE06": {"method": {"name": "HSE06 supercell at one k-point, with the atoms relaxed from where r²SCAN+rVV10 left them after a search in PBEsol, and corrected for its size, with r²SCAN+rVV10's changes of energy in a larger supercell of 100 atoms at four k-points", "program": "Our DFT code, after the semilocal runs in VASP 6.6.1, with our own scripts for the search, the relaxations and the size correction", "known_error": "As it's run here, against 18 measured levels of s and p elements on a site (13 in Si or Ge), this method was 0.08 eV off on average, or 9% of the gap (36% at worst), and mostly too high, where guessing mid-gap is 32% off. That passed our mark. For impurities of all sorts it missed our pass mark in Ge, since it lacked over a fifth of the levels and it often mistook the change from one guest to another: 30 levels were 24% of the gap off on average, and mostly too high. The tests of the method as it's run here weren't blind: the calculation, and our rules for which values count, were refined after results on those cases had been seen, though nothing was fitted to them."}, "values": {"host_band_gap_eV": 0.73, "stable_charges": [0], "further_charges_may_be_stable": true, "transition_levels": []}}, "DD-RSH-CAM": {"method": {"name": "DD-RSH-CAM supercell at one k-point, with the atoms relaxed from where r²SCAN+rVV10 left them after a search in PBEsol, and corrected for its size, with r²SCAN+rVV10's changes of energy in a larger supercell of 100 atoms at four k-points", "program": "Our DFT code, after the semilocal runs in VASP 6.6.1, with our own scripts for the search, the relaxations and the size correction", "known_error": "As it's run here, against 16 measured levels of s and p elements on a site (13 in Si or Ge), this method was 0.10 eV off on average, or 10% of the gap (42% at worst), and mostly too high, where guessing mid-gap is 31% off. That passed our mark. It gave no value for 2 more. For impurities of all sorts it missed our pass mark in Ge, since it lacked over a fifth of the levels and it often mistook the change from one guest to another: 30 levels were 23% of the gap off on average, and mostly too high. The tests of the method as it's run here weren't blind: the calculation, and our rules for which values count, were refined after results on those cases had been seen, though nothing was fitted to them."}, "values": {"host_band_gap_eV": 0.6, "stable_charges": [0], "further_charges_may_be_stable": true, "transition_levels": []}}}, "explaining_quantities": {"about": "These are for the first supercell, and the charges that came out stable, except those whose energy is only an estimate. Each functional relaxes from the last one's structure, and stops once it's predicted to gain under 8 meV more (16 in r²SCAN, after its first step), so distances may be a few hundredths of an Å off its own minimum, or still the last one's. One k-point can split bonds that should be equal, by as much as 6% for a soft centre in a narrow gap, and so a splitting of that size doesn't show a real distortion. A guest's move off its site may be false too. Orbitals are Kohn–Sham ones at the supercell's one k-point, which misses the band edges, and count from that functional's own valence-band top with no correction for the cell's charge, so they aren't transition levels. The nearest atoms needn't all be bonded.", "host_band_edges_on_r²SCAN+rVV10's_structure_with_the_mean_potentials_aligned": {"r²SCAN+rVV10": {"valence_band_top_eV": 0.0, "conduction_band_bottom_eV": 0.52}, "HSE06": {"valence_band_top_eV": -0.15, "conduction_band_bottom_eV": 0.61}}, "host_static_permittivity_in_r²SCAN_principal_values": [21.2, 119.8, 139.8], "r²SCAN+rVV10": {"moments_and_shares": "within VASP's atomic spheres", "nearest_atoms_of_the_replaced_atom_Å": {"As": [2.73, 2.83, 2.83]}, "by_charge": {"0": {"nearest_atoms_Å": {"As": [2.67, 2.67]}, "guest_off_its_site_Å": 0.23, "largest_move_of_a_host_atom_Å": 0.08, "the_cell's_moment_μB": 0, "highest_filled_orbital": {"eV": -0.16, "percent_on_the_guest": 2}, "lowest_empty_orbital": {"eV": 0.61, "percent_on_the_guest": 2}}}}, "HSE06": {"moments_and_shares": "Hirshfeld's and Voronoi's, in our DFT code", "nearest_atoms_of_the_replaced_atom_Å": {"As": [2.7, 2.82, 2.82]}, "by_charge": {"0": {"is_settled": false, "nearest_atoms_Å": {"As": [2.65, 2.66]}, "guest_off_its_site_Å": 0.25, "largest_move_of_a_host_atom_Å": 0.07, "the_cell's_moment_μB": 0, "highest_filled_orbital": {"eV": -0.19, "percent_on_the_guest": 2}, "lowest_empty_orbital": {"eV": 0.88, "percent_on_the_guest": 1}}}}, "DD-RSH-CAM": {"moments_and_shares": "Hirshfeld's and Voronoi's, in our DFT code", "nearest_atoms_of_the_replaced_atom_Å": {"As": [2.72, 2.82, 2.82]}, "by_charge": {"0": {"is_settled": false, "nearest_atoms_Å": {"As": [2.65, 2.66]}, "guest_off_its_site_Å": 0.27, "largest_move_of_a_host_atom_Å": 0.07, "the_cell's_moment_μB": 0, "highest_filled_orbital": {"eV": -0.17, "percent_on_the_guest": 2}, "lowest_empty_orbital": {"eV": 0.75, "percent_on_the_guest": 1}}}}}, "structure": {"host": {"relaxed_in": "r²SCAN+rVV10", "relaxed_by": "our DFT code", "cell": {"a": 14.613, "b": 4.022, "c": 9.989, "beta": 94.73}, "sites": [["As", "4i", 0.1175, 0, 0.4386], ["As", "4i", 0.2951, 0, 0.8586], ["Te", "4i", 0.1283, 0, 0.9679], ["Te", "4i", 0.2785, 0, 0.3361], ["Te", "4i", 0.4653, 0, 0.7121]], "starting_structure": "a measured one from the Crystallography Open Database"}, "defect_in_r²SCAN+rVV10": {"supercell_vectors_Å": [[-0.856, 0.0, 9.952], [7.307, -10.054, 0.024], [7.307, 10.054, 0.024]], "the_16_nearest_atoms_from_the_guest_by_charge_Å": {"0": [["As", 2.3, 0.0, -1.05], ["As", 0.77, 1.95, 1.65], ["As", 0.77, -1.95, 1.66], ["Te", -2.29, 2.0, -2.43], ["Te", -2.29, -2.0, -2.43], ["Te", 3.3, 2.02, 0.64], ["Te", 3.3, -2.03, 0.65], ["Te", 1.5, 2.01, -3.06], ["Te", 1.5, -2.01, -3.07], ["Te", -0.22, 3.98, -0.08], ["Te", 1.54, 0.0, 3.68], ["Te", -0.23, -3.99, -0.08], ["Te", -1.97, 2.0, 2.99], ["Te", -1.97, -2.0, 2.99], ["Te", -4.06, 0.0, 0.63], ["As", -0.95, 0.0, 4.49]]}}}, "notes": {"on all the methods": ["Charges from +2 to −1 were calculated, in a supercell of 50 atoms whose images lie 10.0 Å apart. There, at one mean-value k-point, away from Γ, VASP relaxed 97 defect structures with PBEsol, and then, with r²SCAN+rVV10, the best at each charge that the defect held. A relaxation stops, often at its first step in the second functional, once it is predicted to gain under 4 meV more in the first or 8 meV in the second (16 after its first step), and that gain is counted. One that runs out of steps may have up to 50 meV left. The size correction (after Kumagai and Oba) uses a static permittivity of 21 to 140 by axis. Of the structures in PBEsol, 24 began from random distortions on the reported site, at charges of +2 and 0, and twelve of these came to no usable end. Where PBEsol left other forms near the best there, the lowest few were relaxed in r²SCAN+rVV10 too. Last, two in PBEsol began from the best structure of a nearby charge. That stage found no clearly lower state that is counted. Each of three sites of Te had its own search through the charges. The numbers here are for the site Te1, on which the defect costs least in r²SCAN+rVV10, to within 0.1 eV, in mid-gap.", "The levels on the other sites are only for information, and are from r²SCAN+rVV10's energies in the first supercell, counted from HSE06's valence-band top. On Te2 it costs 0.05 eV less in mid-gap, and has no level in the gap. On Te3 it costs 0.08 eV more in mid-gap, and has no level in the gap.", "An electron that might trap itself beside it wasn't sought.", "Only the nearest neighbours are listed, so longer bonds may be left out.", "An element's sites are numbered in the order in which the structure lists them.", "Every value leaves out spin–orbit coupling, which in r²SCAN+rVV10 narrows the host's gap by 0.14 eV (26%).", "The host was relaxed with its symmetry kept. On a coarser k-mesh that both codes took, VASP's gap with the supercell's PAW files differs from our DFT code's in HSE06 by −0.042 eV (−5.5%), and in DD-RSH-CAM by −0.019 eV (−3.1%). The conduction-band bottom is set by our DFT code's gap, so depths below it from VASP's cells would change by as much against VASP's own.", "DD-RSH-CAM's share of exact exchange comes from the electronic permittivity in r²SCAN, and wasn't made self-consistent. Fitted to the screening in the random-phase approximation on r²SCAN's bands, its inverse range is 1.20 Å⁻¹.", "The search can still miss a lower structure. In 91 settled defects of a random sample, twelve further random starting structures at each charge that they held lowered the least energy at some Fermi level by over 0.1 eV in 11, in r²SCAN's first supercell. The median of those falls was 0.4 eV (17% of the gap), and the largest 1.9 eV. Counting unstable charges too, 27 of 424 states fell by over 0.1 eV. This record's values include no such further random structures.", "To scale any error here, 0.1 eV is 13% of this crystal's gap in HSE06. The tests and other runs of ours that the methods' notes cite mostly used earlier builds of the programs."], "on r²SCAN+rVV10": ["Aligned by the mean electrostatic potential, HSE06's valence-band top lies 0.15 eV below r²SCAN+rVV10's, and its conduction-band bottom 0.09 eV above r²SCAN+rVV10's, whose gap is 0.52 eV with the supercell's settings. Unless it is said below, a deep level stays put while those edges move, so its depth changes by that edge's shift.", "With r²SCAN+rVV10, VASP also relaxed the states that are stable or nearly so in a larger supercell, of 100 atoms whose images lie 14.6 Å apart, and corrected them likewise. That changed their energies by +0.05 eV at 0. In that cell they and the perfect crystal were last relaxed with four k-points in place of one, which by itself changed their energies by up to 0.01 eV. The results include those changes, while the structures are the first cell's. Any other charge takes the change of the nearest one that was repeated. Counting from the valence-band top, the first cell alone gave no level in the gap.", "The defect is neutral at every Fermi level, with no level in the gap. No positive state was found to be stable in the gap (though the crossing (+2/0) lies only 0.21 eV inside the valence band).", "At a charge of +2 it or the atoms near it can rearrange, but the best such structure that was found misses being stable by 0.42 eV where it comes nearest: it has 1 Te at 2.62 Å and 2 As at 2.67 to 2.83 Å, where Te had 3 As at 2.75 to 2.82 Å (of which 1 As is now 3.68 Å away), and lies 0.8 Å off the site.", "The search stops at a charge of −1, though the defect may have room for more electrons. So a level may be missing, and the formation energy too high where the Fermi level is high. Runs beyond it were made, but some didn't settle or moved atoms too far out for this cell.", "These numbers aren't settled, and are only for information. In mid-gap the formation energy came out at 0.09 eV.", "The chemical potentials rest on energies at 0 K in r²SCAN+rVV10, by our DFT code, of the elements, the host and any competing phases, each relaxed within its symmetry and searched for lower magnetic states in small cells. Those phases were picked from lists of known and predicted crystals by earlier calculations and learned potentials' estimates, so one may have been missed. Unmeasured cells that seem to be only the host with a little of the guest weren't counted.", "The formation energy depends only on the difference between the two chemical potentials, and other pairs may give the same."], "on HSE06": ["Our DFT code then relaxed the perfect cell and two of the defect's structures in HSE06, on the same lattice but without dispersion forces. The perfect cell's atoms moved by up to 0.03 Å, which gained 0.08 eV, and the defect's structures were given the same moves beforehand. The valence-band top and the gap of 0.73 eV are HSE06's by our DFT code for the crystal's own cell, whose atoms were relaxed likewise, but on a k-mesh and with its symmetry kept. That narrowed the gap by 0.03 eV.", "At each structure's end our DFT code searched for a lower electronic state, with the net spin free. The atoms were held in that search, so it can miss a state that is lower only once they have moved. For the states that count it found none more than 0.03 eV lower.", "With r²SCAN+rVV10, VASP also relaxed the states that are stable or nearly so in a larger supercell, of 100 atoms whose images lie 14.6 Å apart, and corrected them likewise. That changed their energies by +0.05 eV at 0. In that cell they and the perfect crystal were last relaxed with four k-points in place of one, which by itself changed their energies by up to 0.01 eV. HSE06 wasn't run in that cell, and its energies at those charges are given the same changes. Any other charge takes the change of the nearest one that was repeated.", "The defect is neutral at every Fermi level, with no level found in the gap. No positive state was found to be stable in the gap (though the crossing (+2/0) lies only 0.15 eV inside the valence band). No negative state was found to be stable in the gap.", "Counting from the valence-band top, the study from r²SCAN+rVV10's energies, in HSE06's gap of 0.76 eV on r²SCAN's structure, has no level in the gap.", "At a charge of +2 it can rearrange, but the best such structure that was found misses being stable by 0.30 eV where it comes nearest: it has 1 Te at 2.57 Å and 2 As at 2.61 to 2.86 Å, where Te had 3 As at 2.72 to 2.81 Å (of which 1 As is now 3.76 Å away), and lies 0.9 Å off the site.", "The defect's own relaxation in HSE06 gained 0.05 eV at +2 and 0.01 eV at 0.", "The search stops at a charge of −1, though the defect may have room for more electrons. So a level may be missing where the Fermi level is high. Runs beyond it were made, but some didn't settle or moved atoms too far out for this cell."], "on DD-RSH-CAM": ["Our DFT code then relaxed the perfect cell and two of the defect's structures in DD-RSH-CAM, on the same lattice but without dispersion forces. The perfect cell's atoms moved by up to 0.02 Å, which gained 0.01 eV, and the defect's structures were given the same moves beforehand. The valence-band top and the gap of 0.60 eV are DD-RSH-CAM's by our DFT code for the crystal's own cell, whose atoms were relaxed likewise, but on a k-mesh and with its symmetry kept. That hardly changed the gap. DD-RSH-CAM's share of exact exchange falls from 100% at short range to 3% at long range, which is the inverse of the crystal's electronic permittivity, and is half way between at 0.4 Å.", "At each structure's end our DFT code searched for a lower electronic state, with the net spin free. The atoms were held in that search, so it can miss a state that is lower only once they have moved. For the states that count it found none more than 0.03 eV lower.", "With r²SCAN+rVV10, VASP also relaxed the states that are stable or nearly so in a larger supercell, of 100 atoms whose images lie 14.6 Å apart, and corrected them likewise. That changed their energies by +0.05 eV at 0. In that cell they and the perfect crystal were last relaxed with four k-points in place of one, which by itself changed their energies by up to 0.01 eV. DD-RSH-CAM wasn't run in that cell, and its energies at those charges are given the same changes. Any other charge takes the change of the nearest one that was repeated.", "The defect is neutral at every Fermi level, with no level found in the gap. No positive state was found to be stable in the gap (though the crossing (+2/0) lies only 0.26 eV inside the valence band). No negative state was found to be stable in the gap.", "Counting from the valence-band top, the study from r²SCAN+rVV10's energies, in HSE06's gap of 0.8 eV, has no level in the gap.", "At a charge of +2 it can rearrange, but the best such structure that was found misses being stable by 0.53 eV where it comes nearest: it has 1 Te at 2.59 Å and 2 As at 2.64 to 2.85 Å, where Te had 3 As at 2.75 to 2.82 Å (of which 1 As is now 3.74 Å away), and lies 0.9 Å off the site.", "The defect's own relaxation in DD-RSH-CAM gained 0.03 eV at +2 and 0.01 eV at 0.", "The search stops at a charge of −1, though the defect may have room for more electrons. So a level may be missing where the Fermi level is high. Runs beyond it were made, but some didn't settle or moved atoms too far out for this cell."]}, "run_times": ["HSE06 single point, with a search for lower states, in our DFT code (50 atoms): 183 s on 8 vCPUs (AMD EPYC).", "HSE06 relaxation, with a search for lower states, in our DFT code, 3 runs (50 atoms): 180 to 356 s each on 8 vCPUs (AMD EPYC).", "HSE06 band edges of the host in our DFT code (10 atoms): 23 s on 16 vCPUs (AMD EPYC).", "HSE06 relaxation of the host's own cell in our DFT code (10 atoms): 131 s on 8 vCPUs (Intel Xeon).", "HSE06 band edges of the host in our DFT code (10 atoms): 117 s on 8 vCPUs (Intel Xeon).", "DD-RSH-CAM single point, with a search for lower states, in our DFT code (50 atoms): 211 s on 8 vCPUs (AMD EPYC).", "DD-RSH-CAM relaxation, with a search for lower states, in our DFT code, 3 runs (50 atoms): 169 to 382 s each on 8 vCPUs (AMD EPYC).", "DD-RSH-CAM band edges of the host in our DFT code (10 atoms): 25 s on 16 vCPUs (AMD EPYC).", "DD-RSH-CAM relaxation of the host's own cell in our DFT code (10 atoms): 118 s on 8 vCPUs (Intel Xeon).", "DD-RSH-CAM band edges of the host in our DFT code (10 atoms): 53 s on 8 vCPUs (AMD EPYC).", "HSE06 single point of a reference in our DFT code, 2 runs (3 atoms): 17 to 22 s each on 8 vCPUs (AMD EPYC).", "r²SCAN+rVV10 single point, with a search for lower states, in our DFT code, 2 runs (50 atoms): 49 to 97 s each on 8 vCPUs (AMD EPYC, Intel Xeon).", "r²SCAN+rVV10 single point of a reference in our DFT code, 2 runs (3 atoms): 3 to 18 s each on 8 vCPUs (AMD EPYC, Intel Xeon)."]}